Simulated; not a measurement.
{"formula": "Na2Nb2SeS3", "space_group": "P3m1", "property": "band gap", "method": {"name": "HSE06, without phonons or spin–orbit coupling, but for the values that name the coupling", "program": "dft", "known_error": "In our tests on 150 semiconductors to which it gave 1 to 4 eV, HSE06 missed the measured gap by 0.3 eV on average, and was up to about 1 eV too narrow in ionic ones."}, "notes": ["HSE06's band edges were sought on its k-mesh, at points where the ground state's bands lie at or near their edges, and where its own levels pointed to a narrower gap. So a place that symmetry doesn't fix is usually taken from those bands, and is only rough.", "Coordinates of k are in the reciprocal axes of the conventional cell."], "values": {"band_gap_eV": 1.07, "gap_type": "indirect", "valence_top_at": "Γ", "conduction_bottom_at": "near k = (0.15, 0.15, 0)", "least_direct_gap_eV": 1.39, "least_direct_gap_at": "H", "band_gap_with_spin_orbit_eV": 1.07}, "structure": {"cell": {"a": 3.452, "c": 14.336}, "sites": [["Na", "1a", 0, 0, 0], ["Na", "1a", 0, 0, 0.491], ["Nb", "1a", 0, 0, 0.2446], ["Nb", "1a", 0, 0, 0.7349], ["Se", "1b", "1/3", "2/3", 0.8522], ["S", "1b", "1/3", "2/3", 0.6279], ["S", "1c", "2/3", "1/3", 0.1369], ["S", "1c", "2/3", "1/3", 0.3522]], "relaxed_in": "r²SCAN", "starting_structure": "a calculated one from the Open Quantum Materials Database"}, "ground_state": {"method": "r²SCAN", "program": "dft", "energy_above_hull_meV_per_atom": 7, "band_gap_eV": 0.75, "magnetic_order": "none"}, "notes_on_the_results": {"notes": ["Spin–orbit coupling doesn't change the gap in r²SCAN on this structure, and so is taken not to change HSE06's."]}, "run_times": {"this_property": ["HSE06 single point with band energies (8 atoms, 144 k-points, bands at 5 k-points): 26 s on 16 vCPUs (AMD EPYC).", "HSE06 single point (8 atoms, 144 k-points): 34 s on 16 vCPUs (Intel Xeon).", "r²SCAN+SOC single point with band energies (8 atoms, 144 k-points, with a search for the band edges over many further k-points): 16 s on 16 vCPUs (Intel Xeon).", "Together these used 20 vCPU-minutes.", "Of these, the runs added for a study of the band edges with spin–orbit coupling (methods run: r²SCAN+SOC) used 4.3 vCPU-minutes.", "A calculation may also rest on runs that weren't added for it."]}}